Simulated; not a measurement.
{"formula": "Ca2ScUS6", "space_group": "P2_1/c", "property": "effective masses", "method": {"name": "r²SCAN without spin–orbit coupling or phonons, as the bare bands' conductivity masses, averaged over each edge's carriers at 300 K", "program": "The DFT code and BoltzTraP2 26.3.1"}, "notes": ["A carrier's mass is the harmonic mean over directions.", "The distance to the next band is the least at one k-point, among the states within 0.1 eV of the edge.", "The moments are held in their order, which a real crystal may have lost at 300 K. Another order, even of nearly the same energy, can halve or double a heavy mass.", "Values are capped at 50 mₑ. A heavier mass is only rough, and the interpolation's noise can make it far too light.", "In reality an actinide's 5f bands are much changed by spin–orbit coupling and by correlation, which are left out, so the figures for any edge that is made of them are only a rough guide.", "The remaining notes are on the crystal's structure and ground state.", "A partly filled 5f shell has several states in r²SCAN, and a calculation can end in one that is up to 0.1 eV per atom above the lowest, with another gap and another ranking of the magnetic orders.", "The ground state's moments on uranium are the spins alone, without the orbital moments that spin–orbit coupling brings. The real moments on uranium, and their order, may be quite different, or they may vanish.", "r²SCAN puts the filled 5f levels of uranium too high and the empty ones too low, so the real gap may be much wider than r²SCAN's.", "With spin–orbit coupling a gap in r²SCAN is usually too narrow, so it needn't be nearer the real one than the gap without.", "r²SCAN can choose the wrong magnetic order, or give one to a crystal that really has none."], "caution": "Some of these results are doubtful; see the notes after them.", "structure": {"cell": {"a": 6.622, "b": 7.151, "c": 11.704, "beta": 123.64}, "sites": [["Ca", "4e", 0.2141, 0.0893, 0.7463], ["Sc", "2a", 0, 0, 0], ["U", "2d", 0.5, 0, 0.5], ["S", "4e", 0.1182, 0.1923, 0.4352], ["S", "4e", 0.2475, 0.6896, 0.4332], ["S", "4e", 0.3753, 0.0414, 0.2473]], "relaxed_in": "r²SCAN", "starting_structure": "a calculated one from the Alexandria database"}, "values": {"electron_mass_mₑ": 3.3, "electron_masses_by_direction_mₑ": {"along c": 2.0, "along b": 2.8, "normal to the bc plane": 21}, "electron_density_of_states_mass_mₑ": 4.0, "effective_density_of_conduction_states_at_300_K_per_cm3": 2e+20, "distance_to_the_next_conduction_band_of_its_spin_eV": 0.0, "hole_mass_mₑ": "over 50", "hole_masses_by_direction_mₑ": {"at 2° from a": "over 50", "along b": "over 50", "at 2° from the normal to the ab plane": "over 50"}, "hole_density_of_states_mass_mₑ": 28, "effective_density_of_valence_states_at_300_K_per_cm3": 3.7e+21, "distance_to_the_next_valence_band_of_its_spin_eV": 0.0}, "ground_state": {"method": "r²SCAN", "program": "dft", "energy_above_hull_meV_per_atom": 26, "magnetic_order": "antiferromagnetic"}, "notes_on_the_results": {"notes": ["Holes: 2400 mₑ at 2° from a, 5100 along b and 5700 at 2° from the normal to the ab plane, with a harmonic mean of 3800. Their density-of-states mass, with all bands and valleys, is 28.1 mₑ. Two bands of one spin meet at the edge, to within 5 meV.", "The gap of these bands, 1.32 eV, is well under HSE06's, 2.48, so their edges may be other states than the real ones, or have other shapes.", "The magnetic cell is twice as large as the crystal's primitive cell. That folds the bands, so the next band can be the same one, brought from another wavevector.", "The remaining notes are on the crystal's structure and ground state.", "The ground state's band edges weren't searched for again with spin–orbit coupling, so its gap with that may be too wide."], "on_the_method": {"known_error": "We have no test on magnets or on bands as narrow as its electrons' and holes', whose masses depend strongly on the functional, and whose real carriers often hop as small polarons."}}, "run_times": {"this_property": ["r²SCAN single point with band energies, 9 runs (40 atoms, 48 k-points, spin-polarised): from 69 s (bands at 1 k-point) to 6.7 min (bands at 160 k-points) on 16 vCPUs (Intel Xeon), summing to 35 min.", "BoltzTraP2, band interpolation and Boltzmann transport (40 atoms, 26 bands, 410 irreducible k-points): 5 s on 4 vCPUs (AMD EPYC).", "Together these used 9.2 vCPU-hours."]}}